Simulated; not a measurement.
{"formula": "Sr2Pt2O7", "space_group": "Fd-3m", "property": "relaxed structure and formation energy", "method": {"name": "r²SCAN", "program": "our DFT code", "known_error": "On oxides and halides in our tests, it missed measured formation enthalpies by 0.07 eV per atom and volumes by 1% on average. Its competing phases and elements may have used any of our builds. Put on one zero, their energies agreed within 0.13 meV per atom in nine of ten, but about one magnetic run in fifty ended in another state."}, "notes": ["A learned potential took the relaxation's first steps, and DFT finished it. No distortion of lower symmetry was looked for, except any that an order of spins or orbitals brings, so the crystal may be unstable against one.", "The values with spin–orbit coupling rest on a further run, with no atom moved and the spins started along c. All the others leave it out. In our tests on six compounds, our DFT code and VASP differed by 0.01 eV per atom on average in the coupling's effect on the formation energy.", "The hull is built from a list of measured and predicted phases of these elements, in the same method. Most of those were relaxed by a learned potential and then loosely by DFT, which in a few left the potential's cell as it was.", "In our tests the cohesive energies of 22 transition metals missed by 0.4 eV per atom on average, and a compound carries its elements' errors in proportion.", "The states at the Fermi level are averaged over about 0.1 eV.", "A label such as O1 counts that element's sites, in the structure's order.", "The formation energy is relative to fcc Sr (ferromagnetic in r²SCAN, unlike the real metal; the moments lower that metal by about 8 meV per Sr atom), fcc Pt and O₂ molecules.", "Our list of phases has no other structure of this formula, so none was compared.", "Without a U, r²SCAN can turn an insulating oxide or halide with moments into a metal.", "r²SCAN can give a metal moments that are too large, or that the real one lacks, and can choose the wrong order."], "caution": "Some of these results are doubtful; see the notes after them.", "structure": {"origin_choice": 2, "cell": {"a": 10.481}, "sites": [["Sr", "16c", 0, 0, 0], ["Pt", "16d", 0.5, 0.5, 0.5], ["O", "8a", 0.125, 0.125, 0.125], ["O", "48f", 0.4268, 0.125, 0.125]], "relaxed_in": "r²SCAN", "before_relaxation": {"source": "a calculated one from the Alexandria database", "space_group": "Fd-3m", "origin_choice": 2, "cell": {"a": 10.615}, "sites": [["Sr", "16c", 0, 0, 0], ["Pt", "16d", 0.5, 0.5, 0.5], ["O", "8a", 0.125, 0.125, 0.125], ["O", "48f", 0.4265, 0.125, 0.125]]}}, "values": {"formation_energy_eV_per_atom": -1.507, "energy_above_hull_meV_per_atom": 64, "cohesive_energy_eV_per_atom": 4.67, "band_gap_eV": 0.0, "states_at_fermi_level_per_eV_per_atom": 0.22, "unenhanced_sommerfeld_coefficient_mJ_per_K2_per_mol_of_atoms": 0.52, "density_g_per_cm3": 7.82, "volume_Å3_per_atom": 13.08, "magnetic_order": "ferromagnetic", "kind_of_order_is_decided_in_this_method": true, "net_moment_μB_per_formula_unit": 2.0, "formation_energy_with_spin_orbit_eV_per_atom": -1.532, "band_gap_with_spin_orbit_eV": 0.0, "states_at_fermi_level_with_spin_orbit_per_eV_per_atom": 0.45, "dimensions_of_bonding": 3, "is_polar": false, "nearest_neighbours_Å": {"Pt–O": 2.01, "Sr–O": 2.27}, "neighbours": {"Sr": "8 O (2 at 2.27 and 6 at 2.62 Å, the nearest two 180° apart)", "Pt": "6 O at 2.01 Å [PtO₆ octahedron, angles 86 to 94°]", "O1": "4 Sr at 2.27 Å", "O2": "2 Pt at 2.01 Å (135° apart) and 2 Sr at 2.62 Å"}, "shortest_distances_of_other_pairs_Å": {"Sr–Sr": 3.71, "Sr–Pt": 3.71, "Pt–Pt": 3.71}, "lowest_mixture_of_other_formulas": [{"formula": "Sr2Pt3O9", "space_group": "I23", "share_of_atoms": 0.81, "formation_energy_eV_per_atom": -1.404, "structure_is_by_analogy": true}, {"formula": "SrO2", "space_group": "C2/c", "share_of_atoms": 0.099, "formation_energy_eV_per_atom": -2.097, "structure_is_from": "OQMD"}, {"formula": "Sr4PtO6", "space_group": "R-3c", "share_of_atoms": 0.091, "formation_energy_eV_per_atom": -2.488, "structure_is_from": "the Materials Project"}], "energy_above_that_mixture_meV_per_atom": 64}, "notes_on_the_results": {"notes": ["Through its 8 O, Sr shares edges with 6 Sr and 6 Pt. Through its 6 O, Pt shares edges with 6 Sr, and corners with 6 Pt (Pt–O–Pt 135°).", "The SrO₂ in the mixture lies 9 meV per atom below a measured form, which is in space group I4/mmm (COD 1010114).", "The relaxed crystal is itself among the listed phases, one from Alexandria.", "A distortion to a lower symmetry shifts atoms by up to 0.08 Å, which is averaged out in the structure that is given."]}, "run_times": {"relaxation_and_ground_state": ["The learned potential PET-MAD, first guess at the structure, which DFT may not use (22 atoms): 16 s on 4 vCPUs (AMD EPYC).", "Our DFT code, r²SCAN single point, 8 runs (22 atoms, spin-polarised): from 8 s to 40 s (both of those: 4×4×4 k-mesh, light settings) on 4 vCPUs (Intel Xeon), summing to 3.3 min.", "Our DFT code, r²SCAN single point, 3 runs (22 atoms, spin-polarised): from 8 s (7×7×7 k-mesh) to 10 s (4×4×4 k-mesh, light settings) on 16 vCPUs (AMD EPYC), summing to 27 s.", "Our DFT code, r²SCAN relaxation, 2 runs (22 atoms, 5×5×5 k-mesh, spin-polarised): 19 s (5 steps) and 50 s (8 steps) on 4 vCPUs.", "Our DFT code, r²SCAN relaxation (22 atoms, 7×7×7 k-mesh, spin-polarised, 3 steps): 20 s on 16 vCPUs (AMD EPYC).", "Our DFT code, r²SCAN single point, 3 runs (22 atoms, light settings): from 9 s (5×5×5 k-mesh) to 20 s (5×5×5 k-mesh, spin-polarised) on 4 vCPUs (AMD EPYC), summing to 47 s.", "Our DFT code, r²SCAN single point, 12 runs (spin-polarised): from 10 s (22 atoms, 98 k-points, light settings) to 45 s (44 atoms, 64 k-points, light settings) on 16 vCPUs (AMD EPYC), summing to 4.7 min.", "Our DFT code, r²SCAN relaxation, 6 runs (spin-polarised): from 15 s (22 atoms, 5×5×5 k-mesh, 4 steps) to 3.5 min (44 atoms, 150 k-points, 4 steps) on 16 vCPUs (AMD EPYC), summing to 7.8 min.", "Our DFT code, r²SCAN relaxation, with its SCF unconverged (44 atoms, 64 k-points, spin-polarised, 3 steps): 11 min on 16 vCPUs (AMD EPYC).", "Our DFT code, r²SCAN relaxation (44 atoms, 64 k-points, spin-polarised, 13 steps): 55 min on 32 vCPUs (AMD EPYC).", "Our DFT code, r²SCAN single point with band energies (22 atoms, 7×7×7 k-mesh, bands at 101 k-points, spin-polarised): 2.2 min on 4 vCPUs (Intel Xeon 6975P-C).", "Our DFT code, r²SCAN single point with band energies (22 atoms, 7×7×7 k-mesh, bands at 19 k-points, spin-polarised): 16 s on 16 vCPUs (AMD EPYC).", "Our DFT code, r²SCAN single point with density of states (22 atoms, 4×4×4 k-mesh, 8×8×8 k-mesh for the density of states, spin-polarised): 37 s on 4 vCPUs (Intel Xeon 6975P-C).", "Our DFT code, r²SCAN+SOC single point with density of states (22 atoms, 4×4×4 k-mesh, 8×8×8 k-mesh for the density of states): 35 s on one H100 GPU.", "Together these used 36 vCPU-hours and 35 s of an H100."]}}